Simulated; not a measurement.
{"formula": "GaAlSb2", "space_group": "P-4m2", "property": "a dopant's or impurity's charge states, levels and formation energy", "of": {"defect": "Co on Al's site"}, "series": ["Guests on Al's site in GaAlSb2 (P-4m2)", "Co on Al's site in different crystals"], "results": {"r²SCAN+rVV10": {"method": {"name": "r²SCAN+rVV10 supercell at one k-point, searched from several starting structures in PBEsol, corrected for its size, and set against HSE06's band edges, with the energies of the states that are stable or nearly so from a larger supercell of 96 atoms at four k-points", "program": "VASP 6.6.1 for the supercells and the alignment of the band edges, and our DFT code for the host's permittivities, gap in HSE06 and competing phases, with our own scripts for the search, the relaxations and the size correction", "known_error": "As it's run here, against 45 measured levels of 3d metals on a site (19 in Si or Ge), this method was 0.21 eV off on average, or 17% of the gap (101% at worst), and mostly too high, where guessing mid-gap is 24% off. Any that it didn't find in the gap (8) count as at its edge. That missed our pass mark, since it often mistook the change from one guest to another. As it's run here, 30 levels of 3d metals were 0.19 eV from measured ones on average, or 22% of their mean depth, and mostly too high. Any that it didn't find in the gap (1) count as at its edge. The tests of the method as it's run here weren't blind: the calculation, and our rules for which values count, were refined after results on those cases had been seen, though nothing was fitted to them. With earlier builds and no larger supercell, a blind test passed our mark on 28 levels of Ti to Cu, nearly all in tetrahedral semiconductors, whose depths were 0.18 eV from measured ones on average (21% of the mean depth), though both in gaps of over 3.5 eV were 0.8 eV too high. Formation energies were checked only for 8 interstitial 3d metals in Si, and were 0.43 eV (16%) from measured ones on average, and mostly too low.", "formation_energies": "They are VASP's, all raised by 0.04 eV, which is our DFT code's difference from it on single points at a charge of −1, each with its own elements. That is because VASP's PAW files here are lighter."}, "values": {"host_band_gap_in_HSE06_eV": 1.09, "stable_charges": [0, -1], "transition_levels": [{"charges": "0/-1", "above_valence_band_eV": 0.11, "below_conduction_band_eV": 0.99}], "formation_energy_with_fermi_level_at_valence_band_top_eV": {"0": 2.08, "-1": 2.19, "-2": 3.44}, "formation_energy_with_fermi_level_in_mid_gap_eV": 1.65, "growth_for_these_energies": {"favours_the_defect": "most", "chemical_potentials_from_elements_at_0_K_eV": {"Co": -0.62, "Al": -0.47}, "in_equilibrium_with": ["solid CoSb₃ from the Materials Project", "solid AlSb from the Materials Project", "solid CoAl from the Materials Project"]}, "unpaired_electrons": {"0": 2, "-1": 3}}, "bader_charges": {"method": "Bader's partition of r²SCAN+rVV10's density in our DFT code, on VASP's structures and spins, in units of e. They are usually much smaller than formal charges.", "by_the_cell's_charge": {"0": {"guest": 0.22, "atom_that_it_replaces": 1.84, "nearest_neighbours": [{"element": "Sb", "count": 4, "mean_charge": -0.69, "in_the_perfect_crystal": -1.12}]}, "−1": {"guest": 0.26, "atom_that_it_replaces": 1.84, "nearest_neighbours": [{"element": "Sb", "count": 4, "mean_charge": -0.76, "in_the_perfect_crystal": -1.12}]}}}, "second_code": {"method": "Our DFT code repeated the stable states in r²SCAN+rVV10 as single points on VASP's structures and spins, with its own PAW files and its own energies of the elements. It then searched each for a lower electronic state, with the spin free and the atoms held. The structures, the band edges, any change in a larger supercell and any hydrogen-like estimate are taken from the first calculation, so those aren't checked.", "levels_above_valence_band": {"(0/−1)": {"VASP_eV": 0.11, "dft_eV": 0.1, "difference_as_percent_of_the_gap": -1.0}}, "formation_energy_from_the_elements_in_mid_gap": {"VASP_eV": 1.46, "dft_eV": 1.5, "difference_as_percent": 2.6}, "search_by_charge": {"0": "It found no state more than 0.05 eV lower.", "−1": "It found no state more than 0.05 eV lower."}}}, "HSE06": {"method": {"name": "HSE06 supercell at one k-point, with the atoms relaxed from where r²SCAN+rVV10 left them after a search in PBEsol, and corrected for its size, with r²SCAN+rVV10's changes of energy in a larger supercell of 96 atoms at four k-points", "program": "Our DFT code, after the semilocal runs in VASP 6.6.1, with our own scripts for the search, the relaxations and the size correction", "known_error": "As it's run here, against 45 measured levels of 3d metals on a site (19 in Si or Ge), this method was 0.18 eV off on average, or 16% of the gap (101% at worst), where guessing mid-gap is 24% off. Any that it didn't find in the gap (7) count as at its edge. That missed our pass mark, since it often mistook the change from one guest to another. As it's run here, 30 levels of 3d metals were 0.18 eV from measured ones on average, or 21% of their mean depth. Any that it didn't find in the gap (5) count as at its edge. The tests of the method as it's run here weren't blind: the calculation, and our rules for which values count, were refined after results on those cases had been seen, though nothing was fitted to them."}, "values": {"host_band_gap_eV": 1.09, "stable_charges": [0, -1], "transition_levels": [{"charges": "0/-1", "above_valence_band_eV": 0.09, "below_conduction_band_eV": 1.0, "doubt": "Its hole may be widely spread, which in so small a cell makes it too deep"}]}}, "DD-RSH-CAM": {"method": {"name": "DD-RSH-CAM supercell at one k-point, with the atoms relaxed from where r²SCAN+rVV10 left them after a search in PBEsol, and corrected for its size, with r²SCAN+rVV10's changes of energy in a larger supercell of 96 atoms at four k-points", "program": "Our DFT code, after the semilocal runs in VASP 6.6.1, with our own scripts for the search, the relaxations and the size correction", "known_error": "As it's run here, against 42 measured levels of 3d metals on a site (19 in Si or Ge), this method was 0.23 eV off on average, or 19% of the gap (89% at worst), where guessing mid-gap is 24% off. Any that it didn't find in the gap (7) count as at its edge. That missed our pass mark, since it often mistook the change from one guest to another. It gave no value for 3 more. As it's run here, 27 levels of 3d metals were 0.44 eV from measured ones on average, or 51% of their mean depth. We count that as a miss. Any that it didn't find in the gap (7) count as at its edge. It gave no value for 3 more, which may be the harder ones. The tests of the method as it's run here weren't blind: the calculation, and our rules for which values count, were refined after results on those cases had been seen, though nothing was fitted to them."}, "values": {"host_band_gap_eV": 1.16, "stable_charges": [0, -1], "further_charges_may_be_stable": true, "transition_levels": [{"charges": "0/-1", "above_valence_band_eV": null, "below_conduction_band_eV": null}]}}}, "agreement": "The functionals r²SCAN+rVV10, HSE06 and DD-RSH-CAM agree that this defect can turn negative (an acceptor level), and that it is stable at a charge of 0 and −1. A level counts here however deep it is, and needn't dope the crystal. Further charges may be stable in DD-RSH-CAM. The one level that can be compared is (0/−1): r²SCAN+rVV10 and HSE06 put it 10% and 8% of the way up their gaps, and differ by 2% of the gap. Levels that aren't settled in DD-RSH-CAM are left out of this comparison, and may differ more. These results aren't independent: the hybrids start from r²SCAN+rVV10's structures and spins, or from each other's, and try no other charge, and r²SCAN+rVV10 takes HSE06's band edges.", "formation_energy_from_the_elements_in_mid_gap": {"about": "The guest comes from its element at 0 K, and any atom that it replaces returns to its own, so no compound limits their chemical potentials. The Fermi level is in the middle of HSE06's gap, and each method has its own lowest charge there. The elements have r²SCAN's structures and magnetic orders in each method, but for weak moments and moves worth under 0.05 eV, and any change that r²SCAN found in a larger supercell is added in each. Unless it's noted otherwise, the r²SCAN and rev-vdW-DF2 values are VASP's, shifted by our DFT code's difference from it on single points in r²SCAN. The HSE06 value comes from the same code and supercells as its levels, with no dispersion forces. The rev-vdW-DF2 value comes from single points in VASP on r²SCAN's structures and spins, at each charge within 0.5 eV of the lowest in r²SCAN. HSE06's and rev-vdW-DF2's formation energies haven't been checked against measurements. HSE06's value rests on elemental Co, and a hybrid is poorly suited to a magnetic metal.", "r²SCAN+rVV10": {"program": "VASP, shifted towards our DFT code", "charge": -1, "energy_eV": 1.5}, "HSE06": {"program": "our DFT code", "charge": -1, "energy_eV": 0.73, "by_charge_with_fermi_level_at_valence_band_top_eV": {"0": 1.18, "−1": 1.27}}, "rev-vdW-DF2": {"program": "VASP, shifted towards our DFT code", "charge": -1, "energy_eV": 1.65}, "agreement": {"on_the_sign": "they agree", "spread_eV": 0.92, "spread_as_percent_of_the_mean_size": 71}}, "explaining_quantities": {"about": "These are for the first supercell, and the charges that came out stable, except those whose energy is only an estimate. Each functional relaxes from the last one's structure, and stops once it's predicted to gain under 8 meV more (16 in r²SCAN, after its first step), so distances may be a few hundredths of an Å off its own minimum, or still the last one's. One k-point can split bonds that should be equal, by as much as 6% for a soft centre in a narrow gap, and so a splitting of that size doesn't show a real distortion. A guest's move off its site may be false too. Orbitals are Kohn–Sham ones at the supercell's one k-point, which misses the band edges, and count from that functional's own valence-band top with no correction for the cell's charge, so they aren't transition levels. The nearest atoms needn't all be bonded.", "host_band_edges_on_r²SCAN+rVV10's_structure_with_the_mean_potentials_aligned": {"r²SCAN+rVV10": {"valence_band_top_eV": 0.0, "conduction_band_bottom_eV": 0.73}, "HSE06": {"valence_band_top_eV": -0.23, "conduction_band_bottom_eV": 0.86}}, "host_static_permittivity_in_r²SCAN_principal_values": [13.6, 13.6, 13.6], "r²SCAN+rVV10": {"moments_and_shares": "within VASP's atomic spheres", "nearest_atoms_of_the_replaced_atom_Å": {"Sb": [2.66, 2.66, 2.66, 2.66]}, "by_charge": {"0": {"nearest_atoms_Å": {"Sb": [2.51, 2.51, 2.52, 2.52]}, "guest_off_its_site_Å": 0.03, "largest_move_of_a_host_atom_Å": 0.17, "the_cell's_moment_μB": 2, "moment_on_the_guest_μB": 1.96, "highest_filled_orbital": {"eV": -0.19, "percent_on_the_guest": 16}, "lowest_empty_orbital": {"eV": 0.18, "percent_on_the_guest": 12}}, "-1": {"nearest_atoms_Å": {"Sb": [2.53, 2.53, 2.53, 2.54]}, "guest_off_its_site_Å": 0.02, "largest_move_of_a_host_atom_Å": 0.14, "the_cell's_moment_μB": 3, "moment_on_the_guest_μB": 2.11, "highest_filled_orbital": {"eV": 0.1, "percent_on_the_guest": 11}, "lowest_empty_orbital": {"eV": 1.01, "percent_on_the_guest": 70}}}}, "HSE06": {"moments_and_shares": "Hirshfeld's and Voronoi's, in our DFT code", "nearest_atoms_of_the_replaced_atom_Å": {"Sb": [2.65, 2.65, 2.66, 2.66]}, "by_charge": {"0": {"nearest_atoms_Å": {"Sb": [2.59, 2.59, 2.61, 2.61]}, "guest_off_its_site_Å": 0.01, "largest_move_of_a_host_atom_Å": 0.07, "the_cell's_moment_μB": 2, "moment_on_the_guest_μB": 2.45, "highest_filled_orbital": {"eV": -0.23, "percent_on_the_guest": 5}, "lowest_empty_orbital": {"eV": 0.24, "percent_on_the_guest": 5}}, "-1": {"nearest_atoms_Å": {"Sb": [2.59, 2.59, 2.59, 2.59]}, "guest_off_its_site_Å": 0.01, "largest_move_of_a_host_atom_Å": 0.08, "the_cell's_moment_μB": 3, "moment_on_the_guest_μB": 2.5, "highest_filled_orbital": {"eV": -0.01, "percent_on_the_guest": 4}, "lowest_empty_orbital": {"eV": 1.76, "percent_on_the_guest": 33}}}}, "DD-RSH-CAM": {"moments_and_shares": "Hirshfeld's and Voronoi's, in our DFT code", "nearest_atoms_of_the_replaced_atom_Å": {"Sb": [2.65, 2.65, 2.65, 2.65]}, "by_charge": {"-1": {"is_settled": false, "nearest_atoms_Å": {"Sb": [2.65, 2.66, 2.66, 2.66]}, "guest_off_its_site_Å": 0.01, "largest_move_of_a_host_atom_Å": 0.04, "the_cell's_moment_μB": 3, "moment_on_the_guest_μB": 2.83, "highest_filled_orbital": {"eV": -0.04, "percent_on_the_guest": 3}, "lowest_empty_orbital": {"eV": 1.87, "percent_on_the_guest": 2}}}}}, "structure": {"host": {"relaxed_in": "r²SCAN+rVV10", "relaxed_by": "our DFT code", "cell": {"a": 4.338, "c": 6.129}, "sites": [["Ga", "1a", 0, 0, 0], ["Al", "1c", 0.5, 0.5, 0.5], ["Sb", "2g", 0, 0.5, 0.2487]], "starting_structure": "an ordered model of a disordered alloy, made by putting other elements into a structure from the Materials Project or the Crystallography Open Database and relaxing it with the learned potential PET-OMat"}, "defect_in_r²SCAN+rVV10": {"supercell_vectors_Å": [[-4.338, -8.677, -6.129], [4.338, -8.677, 6.129], [-8.677, 4.338, 6.129]], "the_16_nearest_atoms_from_the_guest_by_charge_Å": {"0": [["Sb", 2.04, 0.0, -1.46], ["Sb", -2.04, -0.01, -1.46], ["Sb", -0.01, 2.06, 1.45], ["Sb", -0.01, -2.06, 1.45], ["Ga", 2.14, 2.16, 3.0], ["Ga", 2.14, -2.17, 3.01], ["Ga", -2.15, 2.16, 3.01], ["Ga", -2.15, -2.17, 3.02], ["Al", 0.0, 4.3, -0.05], ["Al", -4.31, 0.0, -0.05], ["Al", -0.01, -4.31, -0.04], ["Al", 4.31, -0.01, -0.06], ["Ga", -2.16, 2.13, -3.07], ["Ga", 2.17, -2.13, -3.06], ["Ga", 2.16, 2.13, -3.07], ["Ga", -2.16, -2.14, -3.08]], "-1": [["Sb", -0.01, 2.08, 1.43], ["Sb", -2.06, -0.01, -1.47], ["Sb", -0.01, -2.09, 1.44], ["Sb", 2.06, 0.0, -1.47], ["Ga", 2.12, 2.17, 3.01], ["Ga", -2.13, 2.17, 3.02], ["Ga", 2.12, -2.19, 3.01], ["Ga", -2.14, -2.18, 3.01], ["Ga", -2.17, 2.12, -3.05], ["Ga", 2.16, 2.13, -3.05], ["Ga", 2.17, -2.13, -3.05], ["Al", -4.31, 0.01, -0.04], ["Al", 4.31, 0.0, -0.05], ["Ga", -2.17, -2.13, -3.05], ["Al", 0.0, 4.32, -0.01], ["Al", -0.01, -4.33, -0.01]]}}}, "notes": {"on all the methods": ["Charges from +2 to −4 were calculated, in a supercell of 48 atoms whose images lie 11.5 Å apart. There, at one mean-value k-point, away from Γ, VASP relaxed 52 defect structures with PBEsol, and then, with r²SCAN+rVV10, the best at each charge that the defect held. A relaxation stops, often at its first step in the second functional, once it is predicted to gain under 4 meV more in the first or 8 meV in the second (16 after its first step), and that gain is counted. One that runs out of steps may have up to 50 meV left. The size correction (after Kumagai and Oba) uses a static permittivity of 13.6. Of the structures in PBEsol, 16 began from random distortions, at charges of +1, 0, −1 and −2. Where PBEsol left other forms near the best there, the lowest few were relaxed in r²SCAN+rVV10 too. That stage found no clearly lower state that is counted.", "An electron that might trap itself beside it wasn't sought.", "Only the nearest neighbours are listed, so longer bonds may be left out.", "Every value leaves out spin–orbit coupling, which in r²SCAN+rVV10 narrows the host's gap by 0.21 eV (28%).", "The host was relaxed with its symmetry kept. On a coarser k-mesh that both codes took, VASP's gap with the supercell's PAW files differs from our DFT code's in HSE06 by +0.032 eV (+2.9%), and in DD-RSH-CAM by +0.132 eV (+11.2%). The conduction-band bottom is set by our DFT code's gap, so depths below it from VASP's cells would change by as much against VASP's own.", "DD-RSH-CAM's share of exact exchange comes from the electronic permittivity in r²SCAN, and wasn't made self-consistent. Fitted to the screening in the random-phase approximation on r²SCAN's bands, its inverse range is 1.15 Å⁻¹.", "The search can still miss a lower structure. In 91 settled defects of a random sample, twelve further random starting structures at each charge that they held lowered the least energy at some Fermi level by over 0.1 eV in 11, in r²SCAN's first supercell. The median of those falls was 0.4 eV (17% of the gap), and the largest 1.9 eV. Counting unstable charges too, 27 of 424 states fell by over 0.1 eV. This record's values include no such further random structures.", "To scale any error here, 0.1 eV is 9.1% of this crystal's gap in HSE06. The tests and other runs of ours that the methods' notes cite mostly used earlier builds of the programs."], "on r²SCAN+rVV10": ["Aligned by the mean electrostatic potential, HSE06's valence-band top lies 0.23 eV below r²SCAN+rVV10's, and its conduction-band bottom 0.13 eV above r²SCAN+rVV10's, whose gap is 0.73 eV with the supercell's settings. Unless it is said below, a deep level stays put while those edges move, so its depth changes by that edge's shift.", "With r²SCAN+rVV10, VASP also relaxed the states that are stable or nearly so in a larger supercell, of 96 atoms whose images lie 15.0 Å apart, and corrected them likewise. That changed their energies by +0.07 eV at +1, +0.13 eV at 0, +0.02 eV at −1 and +0.01 eV at −2. In that cell they and the perfect crystal were last relaxed with four k-points in place of one, which by itself changed their energies by up to 0.02 eV, except that a state with a trapped or a widely spread carrier kept one, and takes that change from a state without it. The results include those changes, while the structures are the first cell's. Any other charge takes the change of the nearest one that was repeated. Counting from the valence-band top, the first cell alone gave (0/−1) at 0.21 eV. A still larger cell might move (0/−1) by up to as much again, either way.", "At a charge of 0 the hole has a wide orbital made of the band's own states, so that hole's energy is counted from the valence-band top, and moves with it from r²SCAN to HSE06.", "At a charge of 0, with two unpaired electrons and 88% of the atoms' spin on one Co, it has 4 Sb at 2.52 Å, where Al had 4 Sb at 2.66 Å. At a charge of −1, with three unpaired electrons and 86% of the atoms' spin on one Co, it has 4 Sb at 2.53 Å, where Al had 4 Sb at 2.66 Å.", "These energies put the crystal 4 meV per atom above its competing phases of other formulas, which is within the functional's error, so it is taken as level with them, which narrows the chemical potentials' range or fixes them.", "Where Co has a partly filled d or f shell, its levels are less sure, since r²SCAN misplaces such a shell.", "These numbers aren't settled, and are only for information. With the Fermi level at the valence-band top, the formation energy came out at 2.74 eV at a charge of +2 and 2.28 eV at +1.", "With the Fermi level at the valence-band top, the formation energy is 5.57 eV at a charge of −3 and 7.89 eV at −4. By these runs those charges are never stable, and in a larger cell the defect may not keep them.", "The chemical potentials rest on energies at 0 K in r²SCAN+rVV10, by our DFT code, of the elements, the host and any competing phases, each relaxed within its symmetry and searched for lower magnetic states in small cells. Those phases were picked from lists of known and predicted crystals by earlier calculations and learned potentials' estimates, so one may have been missed. Unmeasured cells that seem to be only the host with a little of the guest weren't counted."], "on HSE06": ["Our DFT code then relaxed the perfect cell and eight of the defect's structures in HSE06, on the same lattice but without dispersion forces. The perfect cell's atoms moved by up to 0.01 Å, which gained 0.00 eV, and the defect's structures were given the same moves beforehand. The valence-band top and the gap of 1.09 eV are HSE06's by our DFT code for the crystal's own cell, whose atoms were relaxed likewise, but on a k-mesh and with its symmetry kept. That hardly changed the gap.", "A carrier is widely spread in the hybrid. In so small a cell such a hole's exchange with itself and the size correction tend to make its level too deep, and it may really be shallow.", "At each structure's end our DFT code searched for a lower electronic state, with the net spin free. The atoms were held in that search, so it can miss a state that is lower only once they have moved. At a charge of +2 it found a state 0.53 eV lower, with a net moment of 2.0 μB, which isn't counted, since a carrier is in a band or a wide orbital there, which gains too much by exchange with itself in so small a cell. At a charge of −4 it found a state 0.26 eV lower, with a net moment of 0.0 μB, which isn't counted, since a carrier is in a band or a wide orbital there, which gains too much by exchange with itself in so small a cell.", "With r²SCAN+rVV10, VASP also relaxed the states that are stable or nearly so in a larger supercell, of 96 atoms whose images lie 15.0 Å apart, and corrected them likewise. That changed their energies by +0.07 eV at +1, +0.13 eV at 0, +0.02 eV at −1 and +0.01 eV at −2. In that cell they and the perfect crystal were last relaxed with four k-points in place of one, which by itself changed their energies by up to 0.02 eV, except that a state with a trapped or a widely spread carrier kept one, and takes that change from a state without it. HSE06 wasn't run in that cell, and its energies at those charges are given the same changes. A still larger cell might move a level by up to as much again, either way. Any other charge takes the change of the nearest one that was repeated.", "As the Fermi level rises through the gap, the defect's charge goes from 0 to −1. (0/−1) lies 0.09 eV above the valence-band top and 1.00 eV below the conduction-band bottom. No positive state was found to be stable in the gap (though the crossing (+1/0) lies only 0.22 eV inside the valence band).", "Counting from the valence-band top, the study from r²SCAN+rVV10's energies, in the same gap, has (0/−1) at 0.11 eV.", "At a charge of 0, with two unpaired electrons and 82% of the atoms' spin on one Co, it has 4 Sb at 2.60 Å, where Al had 4 Sb at 2.66 Å. At a charge of −1, with three unpaired electrons and 83% of the atoms' spin on one Co, it has 4 Sb at 2.59 Å, where Al had 4 Sb at 2.66 Å.", "In HSE06 some of the charge is in a band at a charge of −3, so that state is left out.", "The defect's own relaxation in HSE06 gained 0.02 eV at +2, 0.18 eV at +1, 0.13 eV at 0, 0.09 eV at −1, 0.07 eV at −2 and 0.01 eV at −4. At a charge of 0 a carrier has a wide orbital, which in so small a cell gains up to 0.09 eV too much by exchange with itself, so it may be bound that much less.", "Where Co has a partly filled d or f shell, its levels are less sure, since its starting structures and spins come from semilocal functionals, and a hybrid too can misplace such a shell."], "on DD-RSH-CAM": ["Our DFT code then relaxed the perfect cell and eight of the defect's structures in DD-RSH-CAM, on the same lattice but without dispersion forces. The perfect cell's atoms moved by up to 0.02 Å, which gained 0.02 eV, and the defect's structures were given the same moves beforehand. The valence-band top and the gap of 1.16 eV are DD-RSH-CAM's by our DFT code for the crystal's own cell, whose atoms were relaxed likewise, but on a k-mesh and with its symmetry kept. That narrowed the gap by 0.01 eV. DD-RSH-CAM's share of exact exchange falls from 100% at short range to 8% at long range, which is the inverse of the crystal's electronic permittivity, and is half way between at 0.4 Å.", "At each structure's end our DFT code searched for a lower electronic state, with the net spin free. The atoms were held in that search, so it can miss a state that is lower only once they have moved. At a charge of −2 it found a state 0.12 eV lower, with a net moment of 2.0 μB, which isn't counted, since a carrier is in a band or a wide orbital there, which gains too much by exchange with itself in so small a cell.", "With r²SCAN+rVV10, VASP also relaxed the states that are stable or nearly so in a larger supercell, of 96 atoms whose images lie 15.0 Å apart, and corrected them likewise. That changed their energies by +0.07 eV at +1, +0.13 eV at 0, +0.02 eV at −1 and +0.01 eV at −2. In that cell they and the perfect crystal were last relaxed with four k-points in place of one, which by itself changed their energies by up to 0.02 eV, except that a state with a trapped or a widely spread carrier kept one, and takes that change from a state without it. DD-RSH-CAM wasn't run in that cell, and its energies at those charges are given the same changes. A still larger cell might move a level by up to as much again, either way. Any other charge takes the change of the nearest one that was repeated.", "As the Fermi level rises through the gap, the defect's charge goes from 0 to −1. (0/−1) isn't settled: at a charge of 0, a further hole may well be held like the one before it, but this method can't show by how much. It isn't known whether the defect can turn positive.", "Counting from the valence-band top, the study from r²SCAN+rVV10's energies, in HSE06's gap of 1.1 eV, has (0/−1) at 0.11 eV. That puts (0/−1) 0.99 eV below HSE06's conduction-band bottom.", "At a charge of −1, with three unpaired electrons and 94% of the atoms' spin on one Co, it has 4 Sb at 2.66 Å, where Al had 4 Sb at 2.65 Å.", "In DD-RSH-CAM some of the charge is in a band at a charge of +2, +1, 0, −3 and −4, so those are left out.", "The defect's own relaxation in DD-RSH-CAM gained 0.32 eV at −1 and 0.17 eV at −2.", "Where Co has a partly filled d or f shell, its levels are less sure, since its starting structures and spins come from semilocal functionals, and a hybrid too can misplace such a shell.", "These further numbers aren't settled. A state at a charge of 0 isn't counted, since some of the charge is in a band. If it is counted, then by DD-RSH-CAM's own states, at +2, +1, 0, −1, −2, −3 and −4, (0/−1) lies 0.11 eV above the valence-band top. The energy of so spread a hole depends on the cell. At its one k-point, the perfect crystal's highest filled level lies 0.19 eV below the valence-band top, and the hole gains up to 0.14 eV by exchange with itself."]}, "run_times": ["HSE06 single point, with a search for lower states, in our DFT code (48 atoms): 224 s on 8 vCPUs (AMD EPYC).", "HSE06 relaxation, with a search for lower states, in our DFT code, 9 runs (48 atoms): 520 to 3,687 s each on 8 vCPUs (AMD EPYC, Intel Xeon).", "HSE06 band edges of the host in our DFT code, 2 runs (4 atoms): 9 to 11 s each on 16 vCPUs (AMD EPYC).", "HSE06 relaxation of the host's own cell in our DFT code (4 atoms): 20 s on 8 vCPUs (Intel Xeon).", "DD-RSH-CAM single point, with a search for lower states, in our DFT code (48 atoms): 309 s on 8 vCPUs (AMD EPYC).", "DD-RSH-CAM relaxation, with a search for lower states, in our DFT code, 9 runs (48 atoms): 219 to 10,213 s each on 8 vCPUs (AMD EPYC, Intel Xeon).", "DD-RSH-CAM band edges of the host in our DFT code, 2 runs (4 atoms): 13 to 17 s each on 16 vCPUs (AMD EPYC).", "DD-RSH-CAM relaxation of the host's own cell in our DFT code (4 atoms): 11 s on 8 vCPUs (AMD EPYC).", "HSE06 single point of a reference in our DFT code, 2 runs (1 to 2 atoms): 7 to 239 s each on 8 vCPUs (AMD EPYC).", "r²SCAN+rVV10 single point, with a search for lower states, in our DFT code, 3 runs (48 atoms): 76 to 166 s each on 8 vCPUs (AMD EPYC, Intel Xeon).", "r²SCAN+rVV10 single point of a reference in our DFT code, 2 runs (1 to 2 atoms): 3 to 22 s each on 8 vCPUs (AMD EPYC)."]}